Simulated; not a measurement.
{"formula": "La3Co2Ni4", "space_group": "C2/m", "property": "relaxed structure and formation energy", "method": {"name": "r²SCAN", "program": "dft", "known_error": "On magnetic metals in our tests, it missed measured formation enthalpies by 0.08 eV per atom and volumes by 2% on average. Its competing phases and elements may have used any of our builds. Put on one zero, their energies agreed within 0.13 meV per atom in nine of ten, but about one magnetic run in fifty ended in another state."}, "notes": ["A learned potential took the relaxation's first steps, and DFT finished it. No distortion of lower symmetry was looked for, except any that an order of spins or orbitals brings, so the crystal may be unstable against one.", "The hull is built from a list of measured and predicted phases of these elements, in the same method. Most of those were relaxed by a learned potential and then loosely by DFT, which in a few left the potential's cell as it was.", "In our tests the cohesive energies of 22 transition metals missed by 0.4 eV per atom on average, and a compound carries its elements' errors in proportion.", "The states at the Fermi level are averaged over about 0.1 eV.", "A label such as La1 counts that element's sites, in the structure's order.", "The formation energy is relative to double hcp La, ferromagnetic fcc Co (lower in r²SCAN than its usual form) and ferromagnetic fcc Ni.", "Our list of phases has no other structure of this formula, so none was compared.", "r²SCAN puts the magnetic metals Cr, Fe and Co too low in energy beside many of their compounds, so one that has been made can seem unstable, most of all where that element is among its competing phases. In our tests, the formation energies of CoSb, Co₂P, Zr₂Co, HfCo₂, FeGe, FeSi and Cr₃Si lay about 0.1 to 0.2 eV per atom above measured ones, but those of Pt's alloys with Cr or Fe (CrPt₃, FePt, FePt₃ and Fe₃Pt) lay about as far below.", "r²SCAN can give a metal moments that are too large, or that the real one lacks, and can choose the wrong order."], "values": {"formation_energy_eV_per_atom": -0.13, "energy_above_hull_meV_per_atom": 80, "cohesive_energy_eV_per_atom": 4.56, "band_gap_eV": 0.0, "states_at_fermi_level_per_eV_per_atom": 0.49, "unenhanced_sommerfeld_coefficient_mJ_per_K2_per_mol_of_atoms": 1.16, "density_g_per_cm3": 7.3, "volume_Å3_per_atom": 19.45, "magnetic_order": "antiferromagnetic", "kind_of_order_is_decided_in_this_method": true, "net_moment_μB_per_formula_unit": 0.0, "dimensions_of_bonding": 3, "is_polar": false, "nearest_neighbours_Å": {"Co–Ni": 2.27, "Ni–Ni": 2.35, "La–Co": 3.05, "La–Ni": 3.08}, "neighbours": {"La1": "8 Ni (2 at 3.08, 4 at 3.10 and 2 at 3.14 Å), 4 Co at 3.14 Å and 8 La (4 at 4.01, 2 at 4.04 and 2 at 4.12 Å)", "La2": "4 Co (1 at 3.05, 1 at 3.10 and 2 at 3.14 Å), 8 Ni at 3.08 to 3.16 Å and 8 La at 4.01 to 4.17 Å", "Co": "3 Ni (2 at 2.27 and 1 at 2.38 Å) and 6 La (1 at 3.05, 1 at 3.10 and 4 at 3.14 Å)", "Ni1": "2 Co at 2.27 Å, 1 Ni at 2.43 Å and 6 La (2 at 3.08, 2 at 3.14 and 2 at 3.16 Å)", "Ni2": "2 Ni at 2.35 Å, 1 Co at 2.38 Å and 6 La (3 at 3.09, 2 at 3.10 and 1 at 3.14 Å)"}, "lowest_mixture_of_other_formulas": [{"formula": "LaNi", "space_group": "Cmcm", "share_of_atoms": 0.494, "formation_energy_eV_per_atom": -0.264, "structure_is_from": "the Materials Project"}, {"formula": "La7Ni16", "space_group": "I-42m", "share_of_atoms": 0.284, "formation_energy_eV_per_atom": -0.278, "structure_is_from": "the Materials Project"}, {"formula": "Co", "share_of_atoms": 0.222}], "energy_above_that_mixture_meV_per_atom": 80}, "structure": {"cell": {"a": 10.827, "b": 4.038, "c": 8.122, "beta": 99.58}, "sites": [["La", "2a", 0, 0, 0], ["La", "4i", 0.3334, 0, 0.3291], ["Co", "4i", 0.3924, 0, 0.716], ["Ni", "4i", 0.0583, 0, 0.3843], ["Ni", "4i", 0.2794, 0, 0.9428]], "relaxed_in": "r²SCAN", "before_relaxation": {"source": "a calculated one from the Alexandria database", "space_group": "C2/m", "cell": {"a": 10.758, "b": 4.024, "c": 8.086, "beta": 99.91}, "sites": [["La", "2a", 0, 0, 0], ["La", "4i", 0.3325, 0, 0.3348], ["Co", "4i", 0.3897, 0, 0.7226], ["Ni", "4i", 0.0558, 0, 0.3866], ["Ni", "4i", 0.2789, 0, 0.9424]]}}, "notes_on_the_results": {"notes": ["The relaxed crystal is itself among the listed phases, one from Alexandria."]}, "run_times": {"relaxation_and_ground_state": ["The learned potential PET-OMat, first guess at the structure, which DFT may not use (9 atoms): 8 s on 4 vCPUs (Intel Xeon).", "r²SCAN single point, 2 runs (9 atoms): 19 s (60 k-points, spin-polarised) and 19 s (200 k-points, light settings) on 4 vCPUs (AMD EPYC).", "r²SCAN single point, 19 runs (spin-polarised): from 10 s (9 atoms, 200 k-points, light settings) to 39 s (18 atoms, 120 k-points, light settings) on 16 vCPUs (AMD EPYC), summing to 6.5 min.", "r²SCAN relaxation, 4 runs (spin-polarised): from 26 s (18 atoms, 108 k-points, 5 steps) to 65 s (18 atoms, 140 k-points, 5 steps) on 16 vCPUs (AMD EPYC), summing to 2.8 min.", "r²SCAN single point with band energies (18 atoms, 240 k-points, bands at 193 k-points, spin-polarised): 1.9 min on 16 vCPUs (AMD EPYC).", "Together these used 3.0 vCPU-hours."]}}